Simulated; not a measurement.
{"formula": "Ti2O3", "space_group": "Immm", "property": "surface energy and band edges", "of": {"face": "(1 0 3)", "termination": "TiO, with O at 0.16 Å beneath it as cut"}, "method": {"name": "r²SCAN+U (U = 1.4 eV on Ti) on a slab", "program": "dft", "known_error": "Magnets with a gap are untested, and on ten faces of other crystals ionisation energies were on average 0.8 eV too low in r²SCAN and 0.4 eV off in HSE06, and up to 1.7 and 1.1 too low. No slab in those tests had a U."}, "notes": ["The slab was started in the crystal's magnetic order, and no other was tried at the face.", "The band edges are the crystal's own, and leave out the face's states in the gap.", "The moments are sizes, for each element's outermost atoms, however deep those lie. Each is within a sphere whose radius is about 0.4 of its atom's shortest bond, so a change in that bond at the face changes the value by that alone.", "The cut breaks 15.7 Ti–O (2.08 to 2.15 Å) and 3.9 Ti–Ti (2.82 Å) bonds per nm², for the two new faces together.", "The slab is bare and stoichiometric. A learned potential (PET-OMat) chose its cut and starting positions, from which r²SCAN+U relaxed it, with its middle held. A reconstruction may have been missed.", "The remaining notes are on the crystal's structure and ground state.", "r²SCAN+U can choose the wrong magnetic order, or give one to a crystal that really has none.", "A U can give moments to a compound with one d electron that really has none, as it does the metal SrVO₃, and VO₂, whose ions really pair."], "caution": "Some of these results are doubtful; see the notes after them.", "structure": {"cell": {"a": 3.062, "b": 3.835, "c": 9.599}, "sites": [["Ti", "4i", 0, 0, 0.147], ["O", "2b", 0, 0.5, 0.5], ["O", "4j", 0.5, 0, 0.3042]], "relaxed_in": "r²SCAN+U (U = 1.4 eV on Ti)", "starting_structure": "a calculated one from the Open Quantum Materials Database", "slab": {"atoms": 160, "thickness_A": 17.7, "surface_cell": {"a": 3.84, "b": 26.57, "gamma": 90.0}}}, "values": {"surface_energy_J_per_m2": 1.12, "ionisation_energy_eV": 3.0, "electron_affinity_eV": 2.29, "gap_at_face_eV": 0.57, "filled_surface_states_above_valence_top_eV": 0.14, "tensile_surface_stress_averaged_over_directions_N_per_m": 2.3, "outer_atoms_move_out_from_slab_middle_A": {"Ti": -0.14, "O": 0.1}, "moment_within_spheres_of_topmost_atoms_μB": {"Ti": 0.67}, "their_moment_within_spheres_in_the_crystal_μB": {"Ti": 0.64}}, "ground_state": {"method": "r²SCAN+U", "program": "dft", "energy_above_hull_meV_per_atom": 0, "magnetic_order": "antiferromagnetic"}, "notes_on_the_results": {"notes": ["A calculation of the band edges in HSE06 failed.", "In the slab's middle, the orbitals that have a U started from the crystal's own filling. Near its faces they went on from a thinner slab's, which had started from that too. The free atoms were slightly shaken. Some or all of the outer Ti ions ended in another filling than the crystal's. The outer ions' other fillings weren't searched, and one may lie lower."]}, "run_times": {"this_property": ["The learned potential PET-OMat, first guess at the structure, which DFT may not use (20 atoms): 10 s on 4 vCPUs (AMD EPYC).", "The learned potential PET-OMat, screening and relaxations of candidate slabs, 4 runs: from 48 s (at most 96 atoms, 1 face) to 5.5 min (at most 200 atoms, 8 faces) on 16 vCPUs (AMD EPYC), summing to 8.8 min.", "r²SCAN+U relaxation in a fixed cell, 9 runs (spin-polarised): from 72 s (20 atoms, 150 k-points, 5 steps) to 15 min (80 atoms, 12 k-points, cell with vacuum, 11 steps) on 16 vCPUs (AMD EPYC), summing to 68 min.", "r²SCAN+U single point, 12 runs (spin-polarised): from 12 s (20 atoms, 150 k-points) to 9.1 min (160 atoms, 16 k-points, cell with vacuum) on 16 vCPUs (AMD EPYC), summing to 31 min.", "r²SCAN+U single point with band energies, 3 runs (spin-polarised, cell with vacuum): from 5.4 min (100 atoms, 15 k-points, bands at 17 k-points) to 17 min (160 atoms, 16 k-points, bands at 16 k-points) on 16 vCPUs (AMD EPYC), summing to 31 min.", "r²SCAN+U single point with band energies, 2 runs (20 atoms, bands at 1 k-point, spin-polarised): 24 s (54 k-points) and 34 s (96 k-points) on 4 vCPUs (Intel Xeon).", "HSE06 single point with band energies (20 atoms, 54 k-points, bands at 2 k-points, spin-polarised): 47 s on 16 vCPUs (AMD EPYC).", "HSE06 single point, with its SCF unconverged, 4 runs (5 k-points, spin-polarised, cell with vacuum): from 13 min (80 atoms) to 38 min (100 atoms) on 32 vCPUs, summing to 1.9 h.", "HSE06 single point, with its SCF unconverged, 2 runs (60 atoms, 6 k-points, spin-polarised, cell with vacuum): 16 to 29 min each on 16 vCPUs (AMD EPYC).", "Together these used 109 vCPU-hours.", "These runs were for 3 cuts of its faces together."]}}